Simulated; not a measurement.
{"formula": "Ca2ZnSbN", "space_group": "P4/mmm", "property": "surface energy and work function", "of": {"face": "(0 0 1)", "termination": "half a plane of ZnSb, with Ca2N at 2.01 Å beneath it as cut"}, "method": {"name": "r²SCAN on a slab", "program": "dft", "known_error": "In our r²SCAN tests, work functions were 0.2 eV too low on average and up to 0.7 (37 faces of 16 crystals), and five elements' mean surface energies within 21% of measurement; compounds' are untested."}, "notes": ["The surface stress is rough: in our test on one face of a metal, it went from 0.8 to 1.9 N/m with the mesh and the thickness.", "The cut leaves half of one plane on each side, and a face that ends in a whole plane can have very different values.", "The cut breaks 16.1 Ca–Sb (3.20 Å), 16.1 Ca–Zn (3.20 Å) and 4.0 Zn–N (2.01 Å) bonds per nm², for the two new faces together.", "The slab is bare and stoichiometric. A learned potential (PET-OMat) chose its cut and starting positions, from which r²SCAN relaxed it. A reconstruction may have been missed, and no other thickness was tried.", "The values leave out spin–orbit coupling."], "values": {"surface_energy_J_per_m2": 0.79, "work_function_eV": 4.84, "tensile_surface_stress_averaged_over_directions_N_per_m": 0.6, "outer_atoms_move_out_from_slab_middle_A": {"Zn": -0.21, "Sb": 0.48}}, "structure": {"cell": {"a": 4.991, "c": 4.022}, "sites": [["Ca", "2e", 0, 0.5, 0.5], ["Zn", "1a", 0, 0, 0], ["Sb", "1c", 0.5, 0.5, 0], ["N", "1b", 0, 0, 0.5]], "relaxed_in": "r²SCAN", "starting_structure": "a calculated one from the Alexandria database", "slab": {"atoms": 40, "thickness_A": 16.1, "surface_cell": {"a": 4.99, "b": 9.98, "gamma": 90.0}}}, "ground_state": {"method": "r²SCAN", "program": "dft", "energy_above_hull_meV_per_atom": 49, "magnetic_order": "none"}, "notes_on_the_results": {"notes": ["The slab has a gap of 0.17 eV, at whose middle the Fermi level is taken."]}, "run_times": {"this_property": ["The learned potential PET-OMat, first guess at the structure, which DFT may not use (5 atoms): 7 s on 4 vCPUs (AMD EPYC).", "The learned potential PET-OMat, screening and relaxations of candidate slabs, 3 runs (at most 112 atoms): from 39 s (1 face) to 3.6 min (12 faces) on 16 vCPUs (Intel Xeon), summing to 5.5 min.", "r²SCAN relaxation in a fixed cell, 4 runs (cell with vacuum): from 21 s (15 atoms, 72 k-points, 5 steps) to 1.8 min (50 atoms, 24 k-points, 6 steps) on 16 vCPUs (AMD EPYC), summing to 3.5 min.", "r²SCAN single point, 7 runs: from 10 s (10 atoms, 1,122 k-points) to 65 s (40 atoms, 66 k-points, cell with vacuum) on 16 vCPUs (AMD EPYC), summing to 3.9 min.", "r²SCAN single point (5 atoms, 2,002 k-points): 16 s on 4 vCPUs (AMD EPYC).", "r²SCAN single point with band energies, 2 runs (cell with vacuum): 87 s (40 atoms, 66 k-points, bands at 18 k-points) and 95 s (50 atoms, 54 k-points, bands at 14 k-points) on 16 vCPUs (AMD EPYC).", "Together these used 4.3 vCPU-hours.", "These runs were for 4 cuts of its faces together."]}}